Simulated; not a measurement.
{"formula": "CsMo3Br3Cl4", "space_group": "P-31c", "property": "dielectric response", "method": {"name": "r²SCAN+U (U = 2.7 eV on Mo) perturbation theory for the field, and r²SCAN+U+rVV10 (U = 2.7 eV on Mo) finite displacements for the vibrations, at 0 K", "program": "dft", "known_error": "In our tests against measurements, in r²SCAN without a U, electronic permittivities under 5, in transition metals' compounds, were typically 10% off (4 crystals)."}, "notes": ["The indices and the reflectance, at normal incidence, hold well below the gap and above the vibrations, and the polarisability is by Clausius and Mossotti's relation. A single permittivity is a mean over directions, and the single index and the reflectance follow from the mean electronic permittivity. The principal indices are listed lowest first, and the birefringence is their spread.", "Tensors have x along a and y in the plane of a and b, and a Born tensor is that of the atom at its site's listed position, with a row for each direction of the field. An element's sites are numbered in the structure's order.", "The listed frequencies are harmonic, at Γ and transverse, with each degenerate set given once. Stability away from Γ wasn't calculated.", "The remaining notes are on the crystal's structure and ground state.", "A U works against bonds between atoms of Mo or W, and favours moments in their place. There are such bonds in this crystal, whose energy above the hull may therefore be much too high, unless the competing phases have them too.", "In our tests on five chlorides and bromides, the gap in r²SCAN with a U was up to 1.5 eV too narrow."], "caution": "Some of these results are doubtful; see the notes after them.", "values": {"static_permittivity": null, "electronic_permittivity": 3.91, "ionic_permittivity": null, "refractive_index": 1.98, "principal_refractive_indices": [1.974, 1.974, 1.987], "birefringence": 0.013, "reflectance_below_the_gap": 0.108, "electronic_polarisability_Å3_per_formula_unit": 37.5, "static_permittivity_tensor": null, "electronic_permittivity_tensor": [[3.9, 0, 0], [0, 3.9, 0], [0, 0, 3.95]], "born_charges_e": [{"site": "Cs1", "mean": 1.49, "tensor": [[1.65, -0.29, 0], [0.29, 1.65, 0], [0, 0, 1.17]]}, {"site": "Cs2", "mean": 1.45, "tensor": [[1.61, 0, 0], [0, 1.61, 0], [0, 0, 1.13]]}, {"site": "Mo", "mean": 1.4, "tensor": [[1.35, 0.36, 0.22], [0.41, 1.42, 0.39], [0.27, 0.42, 1.43]]}, {"site": "Br", "mean": -1.18, "tensor": [[-1.89, -0.08, 0.84], [-0.15, -0.55, -0.05], [0.98, -0.05, -1.08]]}, {"site": "Cl1", "mean": -0.49, "tensor": [[-0.13, 0, 0], [0, -0.13, 0], [0, 0, -1.23]]}, {"site": "Cl2", "mean": -0.55, "tensor": [[-0.5, -0.4, 0.11], [-0.35, -0.82, 0.19], [0.15, 0.27, -0.33]]}], "infrared_active_frequencies_cm-1": [9, 25, 31, 46, 49, 53, 54, 64, 73, 85, 93, 105, 106, 134, 170, 171, 174, 186, 194, 203, 214, 222, 240, 248, 254, 269, 277, 298, 305, 314, 347, 357, 362], "permittivity_that_each_adds": null, "other_optical_frequencies_cm-1": [27, 29, 29, 38, 41, 48, 49, 63, 64, 65, 71, 76, 77, 78, 82, 101, 106, 135, 161, 164, 168, 171, 174, 174, 175, 186, 190, 190, 194, 203, 215, 222, 240, 243, 243, 248, 254, 269, 275, 275, 277, 300, 304, 305, 307, 322, 347, 356, 356, 358, 359, 368, 369], "highest_polar_longitudinal_frequency_cm-1": 363}, "structure": {"cell": {"a": 10.009, "c": 14.715}, "sites": [["Cs", "2b", 0, 0, 0], ["Cs", "2c", "1/3", "2/3", 0.25], ["Mo", "12i", 0.1825, 0.5172, 0.678], ["Br", "12i", 0.043, 0.3525, 0.0838], ["Cl", "4f", "1/3", "2/3", 0.5438], ["Cl", "12i", 0.0472, 0.3759, 0.8205]], "relaxed_in": "r²SCAN+U+rVV10 (U = 2.7 eV on Mo)", "starting_structure": "a calculated one from the Materials Project"}, "ground_state": {"method": "r²SCAN+U+rVV10", "program": "dft", "energy_above_hull_meV_per_atom": 269, "magnetic_order": "none"}, "notes_on_the_results": {"notes": ["The static permittivity is too unsure to count as a result. A polar vibration, at 9 cm⁻¹, is too near zero to tell whether the crystal would distort, since for such a vibration a real frequency under 20 cm⁻¹ can't be told from an imaginary one. As calculated, the static permittivity would be 5.84 in the plane of a and b and 12.0 along c, with a mean of 7.90. The polar vibrations' mean frequency, weighted by what each adds and taken over inverse squares, is only roughly 12 cm⁻¹.", "The lowest optical vibration's kinetic energy is 59% Cs and 26% Br, and the highest one's 75% Mo and 22% Cl.", "The structure's symmetry forbids piezoelectricity.", "The remaining notes are on the crystal's structure and ground state.", "The crystal's relaxation began in space group P31c with 44 atoms in the primitive cell, and ended within 0.03 Å of the higher symmetry of space group P-31c.", "The lowest calculated mixture of competing phases rests on the fitted energy of Mo, with which that metal's compounds are usually off by 0.1 eV for each of its atoms, and seldom by over 0.3. Alloys and other metal-rich compounds of Mo are left out in r²SCAN+U+rVV10, and one of them might lower the mixture."]}, "run_times": {"this_property": ["r²SCAN+U+rVV10 finite-difference Γ-point phonons with their ground state (44 atoms, 18 k-points): 28 min on 16 vCPUs (Intel Xeon).", "r²SCAN+U DFPT permittivity and Born charges with their ground state (44 atoms, 18 k-points, further k-points of its own for the field's response): 3.1 min on 16 vCPUs (Intel Xeon).", "Together these used 8.4 vCPU-hours."]}}